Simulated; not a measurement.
{"formula": "SrCuSeF", "space_group": "P4/nmm", "property": "self-trapping of a carrier as a small polaron", "of": {"carrier": "electron"}, "method": {"name": "r²SCAN supercell at one k-point, searched from several distortions in PBEsol, with the carrier's self-interaction avoided by taking its energy from an orbital of the distorted, neutral cell and its forces from a run with a twentieth of it, and corrected for the cell's size", "program": "VASP 6.6.1, with our DFT code for the permittivities, and pydefect 0.10.1 for the correction", "known_error": "In 34 cases in oxides and halides, of which only three were free holes, it agreed with measurement on whether a carrier traps itself."}, "notes": ["A starting distortion around a single atom was calculated for Cu and Sr, and for no other element.", "The remaining notes are on the crystal's structure and ground state.", "r²SCAN puts Cu's and Ag's filled d levels too high, so such a compound's gap is typically 0.6 to 1.1 eV too narrow, and can close."], "values": {"trapping_energy_eV": 0.0}, "structure": {"origin_choice": 2, "cell": {"a": 4.05, "c": 8.846}, "sites": [["Sr", "2c", 0.25, 0.25, 0.3392], ["Cu", "2a", 0.75, 0.25, 0], ["Se", "2c", 0.25, 0.25, 0.8318], ["F", "2b", 0.75, 0.25, 0.5]], "relaxed_in": "r²SCAN", "starting_structure": "a calculated one from the Materials Project"}, "ground_state": {"method": "r²SCAN", "program": "our DFT code", "energy_above_hull_meV_per_atom": 0, "magnetic_order": "none"}, "notes_on_the_results": {"notes": ["The supercell has 64 atoms, and its images lie 11.5 Å apart. In that cell, at one mean-value k-point, away from Γ, VASP relaxed three starting distortions with PBEsol, in which none bound the electron, and then the likeliest of them with r²SCAN. In r²SCAN, at that k-point, the undistorted cell's lowest empty orbital is 55% on Se, 24% on Cu and 18% on Sr, counting only what lies within spheres about the atoms, which would miss much of it if it is s-like.", "No self-trapped electron was found. Held on and around one Cu (one with 4 Se neighbours), it costs 0.48 eV more than a free electron at the conduction-band bottom, and is on the verge of spreading out. So the trapping energy is given as 0. A large polaron, wider than the cell, isn't ruled out."]}, "run_times": {"this_property": ["Our DFT code, r²SCAN single point (8 atoms, 64 k-points): 6 s on 4 vCPUs (AMD EPYC).", "Our DFT code, r²SCAN DFPT Γ-point phonons, permittivity and Born charges with their ground state (8 atoms, 100 k-points, further k-points of its own for the field's response): 36 s on 16 vCPUs (AMD EPYC).", "pydefect, finite-size charge corrections: 4 s on 4 vCPUs (Intel Xeon)."]}}